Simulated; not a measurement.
{"formula": "Sr4Ru4O11", "space_group": "Pm", "property": "plasma frequency and Fermi velocity", "method": {"name": "r²SCAN", "program": "The DFT code and BoltzTraP2 26.3.1", "known_error": "In our tests on 28 metals, its plasma frequencies missed the measured ones by 13% in the median and were mostly too high, most of all in the magnets Fe and FeSn, at 1.7 and 2.6 times the measured."}, "notes": ["BoltzTraP2 interpolated the bands from 1740 irreducible k-points. The sums over the Fermi surface are at 300 K, without spin–orbit coupling. The plasma frequency is Drude's, unscreened. All electrons are taken to have one mean free path λ, which isn't calculated. Correlations that make electrons heavier are left out.", "These are the figures of the magnetic order that is given, and can change much with that order.", "The remaining notes are on the crystal's structure and ground state.", "Without a U, r²SCAN can turn an insulating oxide or halide with moments into a metal.", "r²SCAN can give a metal moments that are too large, or that the real one lacks, and can choose the wrong order."], "caution": "The crystal's structure or ground state is in some doubt; see the notes after the results.", "values": {"plasma_frequency_eV": 1.9, "rms_fermi_velocity_1e5_m_per_s": 2.3, "resistivity_times_mean_free_path_1e-16_ohm_m2": 37.1, "lowest_plasma_frequency_eV": 1.73, "highest_plasma_frequency_eV": 2.04, "resistivity_times_mean_free_path_along_best_axis_1e-16_ohm_m2": 35.2, "resistivity_times_mean_free_path_along_worst_axis_1e-16_ohm_m2": 38.6, "spin_polarisation_of_current_percent": -75}, "structure": {"cell": {"a": 5.55, "b": 7.868, "c": 5.564, "beta": 90.17}, "sites": [["Sr", "1a", 0, 0, 0], ["Sr", "1a", 0.5003, 0, 0.4877], ["Sr", "1b", 0.0438, 0.5, 0.9835], ["Sr", "1b", 0.5416, 0.5, 0.4821], ["Ru", "2c", 0.0206, 0.2531, 0.4913], ["Ru", "2c", 0.5211, 0.2559, 0.9883], ["O", "1a", 0.0295, 0, 0.5505], ["O", "1a", 0.5175, 0, 0.9432], ["O", "1b", 0.0088, 0.5, 0.4276], ["O", "2c", 0.2438, 0.2343, 0.2113], ["O", "2c", 0.3006, 0.2892, 0.7154], ["O", "2c", 0.7401, 0.2287, 0.2684], ["O", "2c", 0.7939, 0.2843, 0.7699]], "relaxed_in": "r²SCAN", "starting_structure": "a calculated one from the Open Quantum Materials Database"}, "ground_state": {"method": "r²SCAN", "program": "dft", "energy_above_hull_meV_per_atom": 103, "magnetic_order": "ferromagnetic"}, "notes_on_the_results": {"notes": ["The plasma frequency is 2.04 eV at 17° from the normal to the bc plane, 1.91 at 17° from c and 1.73 along b, with a root mean square of 1.90.", "The resistivity times λ is 35.2 × 10⁻¹⁶ Ω m² at 13° from the normal to the bc plane, 37.7 along b and 38.6 at 13° from c, with a harmonic mean of 37.1.", "The mean plasma frequency is 0.68 eV for the majority spin and 1.78 eV for the minority spin, which add in squares. In these sums the two spins have 0.01 and 0.33 states per eV and atom, with root-mean-square velocities of 5.00 and 2.18 × 10⁵ m/s. With one relaxation time, the current's spin polarisation is 75%, in favour of the minority spin.", "The remaining notes are on the crystal's structure and ground state.", "Another structure of this formula, one built by analogy with a form of Sr₄Fe₄O₁₁, in space group Cmmm, lies 14 meV per atom below the crystal.", "The ground state leaves out spin–orbit coupling, which is strong on Ru, and can change or remove the moments, and with them the order and any gap."]}, "run_times": {"this_property": ["r²SCAN single point with band energies, 11 runs (19 atoms, 432 k-points, spin-polarised): from 88 s (bands at 96 k-points) to 2.7 min (bands at 435 k-points) on 16 vCPUs, summing to 25 min.", "BoltzTraP2, band interpolation and Boltzmann transport, 4 runs (19 atoms, 14 bands): from 3 s (96 irreducible k-points) to 15 s (1,740 irreducible k-points) on 4 vCPUs (Intel Xeon), summing to 28 s.", "Together these used 6.7 vCPU-hours."]}}